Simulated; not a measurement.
{"step": "SiICH3* → SiCH3* + I*", "face": "PtSi(011)", "about": "Part of a network of reactions for the thermal atomic layer deposition of PtSi on itself. The slab was cut from the crystal at rev-vdW-DF2's lattice (a = 5.657, b = 3.626, c = 5.967 Å), and is 8.2 Å thick, with its lowest 50% of atoms held and Si outermost. In rev-vdW-DF2 it had the lowest surface energy of 37 endings of 9 low-index faces that aren't polar, each in its smallest cell, at chemical potentials midway between those of the film's equilibria with its two neighbouring solids. In rev-vdW-DF2's tests of this slab with Cl, CO and an adatom, a finer k-mesh than the energies' moved an energy of adsorption by up to 0.02 eV (1.4%), and more held layers by 0.11 eV (9.7%), where the percentages are of those energies' mean size.", "method": "Plane-wave PAW DFT in our DFT code. rev-vdW-DF2 made the structures and vibrations, from starts that learned potentials proposed, and r²SCAN+rVV10, optB88-vdW and RPBE are single points on those structures. optB88-vdW is close kin to rev-vdW-DF2, so their agreement shows little, and RPBE has no dispersion, so it binds large fragments too weakly. A star marks what is adsorbed. Each fragment is alone in its cell on a clean face, where a film that grows is crowded and rough. Energies are electronic, with no zero-point energy unless they say so. The slab is Pt48Si48, with its lowest 48 atoms held, in a cell of 1.58 nm² by 25 Å, with a dipole correction. Its k-mesh is 2×2 shifted for structures and 2×2 shifted for energies, which are extrapolated from a Gaussian smearing of 0.2 eV. Each energy had a search for lower electronic states. rev-vdW-DF2's also tested for a magnet, and the other methods have spin only where it found one. Wavenumbers are with the slab held still, so by the reduced mass the stretch of a bond to one of its atoms is too low, by up to about half where that atom is much the lighter. Reactants and products are each at their lowest found, and apart, from runs that aren't among those timed here. Atoms count as bonded within 1.22 times the sum of their covalent radii plus 0.1 Å, and hollows of different stacking aren't told apart.", "search": "The learned potential PET-MAD began 18 scans and 40 guesses with the bonds half made, and refined the lowest, which it also tried at 24 other places. Another learned potential climbed from 32 copies of the lowest tops. DFT tried 3 of the lowest paths, and a lower one may exist. Moves between sites and conformers are taken to be faster than the step. One calculator jumped between all these structures, which is the likely cause of any warning on its trajectory's energy.", "known_errors": ["Against 15 barriers of small molecules on Ru, Rh, Ir and NiAl, derived from measurements (three are those of functionals that match molecular beams, one of them RPBE), the mean absolute error was 0.41 eV (46% of the mean size) in rev-vdW-DF2, 0.50 (55%) in r²SCAN+rVV10, 0.35 (39%) in optB88-vdW and 0.16 (18%) in RPBE. On average rev-vdW-DF2 put the 7 from the gas 0.56 eV (77%) too low, the 5 splittings on the surface 0.29 eV (31%) too low and the 3 recombinations 0.28 eV (22%) too high. In rev-vdW-DF2, 29 differences between them of over 0.2 eV (0.87 on average) were 58% off, and 86% had the right sign. So rev-vdW-DF2 missed our pass mark (0.2 eV and 25%, with differences under 50% off and 85% right in sign). RPBE met it. Trends between faces are barely tested. No measured case had a halogen, a precursor or a large ligand, or was on Mo or a silicide.", "A random 162 steps were searched again on PET-MAD alone, about three times as hard and from another seed. In rev-vdW-DF2 its top was over 0.1 eV lower (about 14% of a typical barrier) in 24, and that much higher in 11. Only 10 of the lower ones were converged saddles that lead to the products, and those were at most 0.5 eV lower.", "As a test of the program alone, VASP made r²SCAN+rVV10 single points on the same structures for 1099 steps of smaller fragments without spin. Its barriers differed from our DFT code's by a mean 0.004 eV (0.6% of their mean size), and by at most 0.03."], "outcome": "The top is a saddle that was converged on DFT's forces, with a negative curvature along its mode. DFT relaxations from its two sides gave the structures before and after it. Those could stop at 0.05 eV/Å, so either may be a shelf and no true minimum.", "top_above_the_reactants_eV": {"rev-vdW-DF2": 0.12, "r²SCAN+rVV10": 0.23, "optB88-vdW": 0.1, "RPBE": 0.18, "range": "0.13 eV, 83% of their mean size (0.13 eV without RPBE)"}, "reaction_energy_eV": {"rev-vdW-DF2": -0.41, "r²SCAN+rVV10": -0.4, "optB88-vdW": -0.42, "RPBE": -0.4, "range": "0.02 eV, 5% of their mean size (0.02 eV without RPBE)", "signs": "agree"}, "rates": {"about": "By transition-state theory, at kT/h over the highest in free energy of the top and the two sides, with no tunnelling, diffusion or count of equivalent paths. Where two fragments meet, a constant is per site, and is to be multiplied by both coverages. The adsorbate's atoms vibrate harmonically on a rigid slab, with imaginary modes and those under 50 cm⁻¹ raised to that, which understates the entropy of what is loosely bound.", "°C": [200, 300, 400], "forward": {"rev-vdW-DF2_zero_point_change_to_the_top_eV": -0.01, "rev-vdW-DF2_prefactor_over_the_top_at_300_°C_per_s": "1.8e+12", "log10_rate_constant_per_s": {"rev-vdW-DF2": [11.1, 11.4, 11.5], "r²SCAN+rVV10": [9.9, 10.3, 10.6], "optB88-vdW": [11.3, 11.5, 11.6], "RPBE": [10.5, 10.8, 11.0], "range": [1.4, 1.2, 1.0], "range_without_RPBE": [1.4, 1.2, 1.0]}}, "backward": {"rev-vdW-DF2_zero_point_change_to_the_top_eV": -0.01, "rev-vdW-DF2_prefactor_over_the_top_at_300_°C_per_s": "1.7e+12", "log10_rate_constant_per_s": {"rev-vdW-DF2": [6.7, 7.7, 8.4], "r²SCAN+rVV10": [5.5, 6.7, 7.5], "optB88-vdW": [6.7, 7.7, 8.4], "RPBE": [6.1, 7.2, 7.9], "range": [1.2, 1.0, 0.9], "range_without_RPBE": [1.2, 1.0, 0.9]}}}, "in_rev-vdW-DF2": {"apart": {"SiICH3*": "Si to 1 Pt and 1 Si; I to 1 Si", "SiCH3*": "Si to 2 Pt and 1 Si", "I*": "I to 1 Si"}, "along_the_path": {"before": {"eV_against_the_top_on_the_structures_mesh": -0.07, "parting_Si5–I6_Å": 2.54, "bonded": "Si to 2 Pt and 1 Si"}, "top": {"eV_against_the_top_on_the_structures_mesh": 0.0, "parting_Si5–I6_Å": 2.92, "bonded": "Si to 2 Pt and 1 Si; I to 1 Si"}, "after": {"eV_against_the_top_on_the_structures_mesh": -0.54, "parting_Si5–I6_Å": 4.43, "bonded": "Si to 2 Pt and 1 Si; I to 1 Si"}}, "at_the_top": {"bonds_to_the_slab_Å": {"Si5–Si(s)": [2.4], "Si5–Pt(s)": [2.46, 2.69], "I6–Si(s)": [2.7]}, "own_bonds_Å": {"C1–H2": 1.1, "C1–H3": 1.1, "C1–H4": 1.1, "C1–Si5": 1.89, "Si5–I6": 2.92}, "bader_charge_e": 0.32, "bader_charges_e": {"C1": -0.69, "H2": 0.04, "H3": 0.04, "H4": 0.03, "Si5": 1.25, "I6": -0.34}, "work_function_eV": {"clean": 5.07, "with_it": 4.73}, "d_band_centre_of_the_bonded_atoms_when_clean_eV": -3.4, "largest_move_of_a_slab_atom_Å": 0.35, "wavenumbers_cm-1": "33i 37 92 100 135 150 199 211 275 651 740 757 1202 1386 1392 2937 3021 3040", "structure_Å": "C1 0.00 0.00 2.68; H2 -0.04 -1.09 2.49; H3 0.98 0.25 3.11; H4 -0.80 0.28 3.38; Si5 -0.22 0.84 1.00; I6 -0.46 3.42 2.33; Pt(s) -0.45 2.22 -1.30; Pt(s) 1.52 0.20 -0.62; Si(s) -2.39 0.96 -0.01; Si(s) -1.21 4.30 -0.11"}}, "run_times": ["a search for a fragment's poses with the learned potential PET-MAD (102 atoms): 805 s on 16 vCPUs (Intel Xeon).", "a search for a step's saddles with the learned potential PET-MAD (102 atoms): 1,370 s on 16 vCPUs (Intel Xeon).", "rev-vdW-DF2 search for a saddle and its ends in our DFT code, with the learned potential PET-MAD choosing the steps (102 atoms): 884 s on 16 vCPUs (AMD EPYC).", "rev-vdW-DF2 relaxation of a slab in our DFT code (96 atoms): 43 s on 16 vCPUs (AMD EPYC).", "rev-vdW-DF2 single point on a slab in our DFT code, with a search for lower electronic states, 3 runs (96 to 102 atoms): 25 to 992 s each on 16 vCPUs (AMD EPYC, Intel Xeon).", "r²SCAN+rVV10 single point on a slab in our DFT code, with a search for lower electronic states, 2 runs (96 to 102 atoms): 137 to 155 s each on 16 vCPUs (AMD EPYC).", "optB88-vdW single point on a slab in our DFT code, with a search for lower electronic states, 2 runs (96 to 102 atoms): 42 to 51 s each on 16 vCPUs (AMD EPYC).", "RPBE single point on a slab in our DFT code, with a search for lower electronic states, 2 runs (96 to 102 atoms): 25 to 52 s each on 16 vCPUs (AMD EPYC).", "searches for saddles and their ends with a learned potential, and not DFT (102 atoms): 13 s on one shared H100.", "rev-vdW-DF2 force constants of an adsorbate by finite differences in our DFT code (102 atoms): 1,341 s on 16 vCPUs (Intel Xeon)."]}